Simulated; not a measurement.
{"formula": "VRh3Zn2", "space_group": "P4/mmm", "property": "magnetocrystalline anisotropy and orbital moments", "method": {"name": "r²SCAN with spin–orbit coupling, in the projected form, by second variation, summed by tetrahedra", "program": "dft", "known_error": "On 20 ferromagnetic metals in our tests, given their measured structures and orders, it had the measured easy direction for 16 and the anisotropy constant within a factor of two for 10, but another order can reverse its sign. r²SCAN has no unique form for spins that can tilt. On 60 random magnets with small cells, in the DFT code but with smearing, older PAW data and coarser k-meshes, the spin–orbit part in its multicollinear form, which we trust less, differed from the projected form's by a median of 21%, and had the other sign for 6. In the projected form, second variation came within 10% of self-consistent runs for 56 of the 58 of those that had both."}, "notes": ["In the calculated order, spins are opposed in half of the V–V pairs at 3.02 Å and in all at 4.27 Å. The real crystal's pattern can be another.", "The anisotropy is for 0 K, and includes the dipolar energy. We haven't tested the orbital moments against measurements.", "The remaining notes are on the crystal's structure and ground state.", "r²SCAN can give a metal moments that are too large, or that the real one lacks, and can choose the wrong order."], "caution": "The crystal's structure or ground state is in some doubt; see the notes after the results.", "structure": {"cell": {"a": 3.016, "c": 8.851}, "sites": [["V", "1a", 0, 0, 0], ["Rh", "1d", 0.5, 0.5, 0.5], ["Rh", "2h", 0.5, 0.5, 0.162], ["Zn", "2g", 0, 0, 0.3375]], "relaxed_in": "r²SCAN", "starting_structure": "a calculated one from the Alexandria database"}, "values": {"anisotropy_constant_MJ_per_m3": -0.13, "anisotropy_energy_meV_per_magnetic_atom": -0.063, "easy_plane_at_right_angles_to": "c", "direction_is_clear_of_the_k_point_error": true, "orbital_moments_μB": {"spins along c": {"V": 0.007}, "spins along b": {"V": 0.015}}}, "ground_state": {"method": "r²SCAN", "program": "dft", "energy_above_hull_meV_per_atom": 38, "magnetic_order": "antiferromagnetic", "kind_of_order_is_decided_in_this_method": false}, "notes_on_the_results": {"notes": ["Spin–orbit coupling is added to the collinear state by second variation. In r²SCAN the spin moments within atomic spheres are V ±0.65 μB.", "The spins lie in the plane at right angles to c. Along c they cost 0.063 meV per magnetic atom more, so K = −0.125 MJ/m³, to within about 0.026 from the k-points and how they are summed. The order has less symmetry than the crystal, and this is for the domain whose spins are reversed by the shortest step along b and kept by that along a.", "In meV per magnetic atom, the energy along b less that along c is made of −0.052 from spin–orbit coupling in second variation with smearing, −0.014 from removing the smearing and +0.003 from the dipolar fields between the atoms (without a sample's shape). Half the change in each element's spin–orbit energy is V +0.003, Rh −0.049, Zn +0.001. That splits what two elements cause together equally between them, and would add up to the first part if second order were exact.", "Orbital moments are means over a site's atoms, projected on orthogonalised (Löwdin) atomic orbitals, in second variation, and positive where parallel to the atom's spin.", "The dipolar part is summed over the spin density of the run without spin–orbit coupling. It leaves out each atom's field on itself, taking an atom to be all the points that lie nearest to it.", "In its projected form, r²SCAN sees the spin density only along the direction that is being tested, so a tilt of the spins away from that direction has no exchange field.", "The finest k-mesh has 2,592 points. The directions' energies are summed on it by tetrahedra, which have no smearing but converge more slowly with the k-mesh. The density, the spin and orbital moments and the elements' shares have a Gaussian smearing of 0.1 eV. The PAW data and the cutoff, of 495 eV, are the defaults of the DFT code.", "The remaining notes are on the crystal's structure and ground state.", "The crystal lies 38 meV per atom above another structure of this formula, one built by analogy with a form of Rh₃Zn₂Si, in space group Cmmm.", "The magnetic order is undecided, since the lowest states are too close to rank with confidence.", "In its magnetic order, a distortion strains the crystal by up to 2.8%, which is averaged out in the structure that is given."]}, "run_times": {"this_property": ["r²SCAN single point (12 atoms, 324 k-points, spin-polarised): 16 s on 8 vCPUs (Intel Xeon).", "NumPy and SciPy, dipolar sum over the spin density: 3 s on 8 vCPUs (Intel Xeon).", "r²SCAN single point with force-theorem magnetic anisotropy, continued from the converged state (12 atoms, 324 k-points, 2,592-point k-mesh for the non-self-consistent bands, spin-polarised): 3.9 min on 8 vCPUs (Intel Xeon).", "Together these used 34 vCPU-minutes."]}}